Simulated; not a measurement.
{"formula": "Ni2Pd9Bi", "space_group": "P4/mmm", "property": "relaxed structure and formation energy", "method": {"name": "r²SCAN", "program": "our DFT code", "known_error": "On magnetic metals in our tests, it missed measured formation enthalpies by 0.08 eV per atom and volumes by 2% on average. Its competing phases and elements may have used any of our builds. Put on one zero, their energies agreed within 0.13 meV per atom in nine of ten, but about one magnetic run in fifty ended in another state."}, "notes": ["A learned potential took the relaxation's first steps, and DFT finished it. No distortion of lower symmetry was looked for, except any that an order of spins or orbitals brings, so the crystal may be unstable against one.", "The values with spin–orbit coupling rest on a further run, with no atom moved and the spins started along c. All the others leave it out. In our tests on six compounds, our DFT code and VASP differed by 0.01 eV per atom on average in the coupling's effect on the formation energy.", "The hull is built from a list of measured and predicted phases of these elements, in the same method. Most of those were relaxed by a learned potential and then loosely by DFT, which in a few left the potential's cell as it was.", "In our tests the cohesive energies of 22 transition metals missed by 0.4 eV per atom on average, and a compound carries its elements' errors in proportion.", "Without spin–orbit coupling, which lowers free atoms of Tl, Pb, Bi and Po, the cohesive energy is too high.", "The states at the Fermi level are averaged over about 0.1 eV.", "A label such as Pd1 counts that element's sites, in the structure's order.", "Our list of phases has no other structure of this formula, so none was compared.", "r²SCAN can give a metal moments that are too large, or that the real one lacks, and can choose the wrong order."], "caution": "Some of these results are doubtful; see the notes after them.", "structure": {"cell": {"a": 3.956, "c": 11.633}, "sites": [["Ni", "2g", 0, 0, 0.344], ["Pd", "1c", 0.5, 0.5, 0], ["Pd", "2e", 0, 0.5, 0.5], ["Pd", "2h", 0.5, 0.5, 0.3417], ["Pd", "4i", 0, 0.5, 0.1832], ["Bi", "1a", 0, 0, 0]], "relaxed_in": "r²SCAN", "before_relaxation": {"source": "a calculated one from the Alexandria database", "space_group": "P4/mmm", "cell": {"a": 3.987, "c": 11.747}, "sites": [["Ni", "2g", 0, 0, 0.3467], ["Pd", "1c", 0.5, 0.5, 0], ["Pd", "2e", 0, 0.5, 0.5], ["Pd", "2h", 0.5, 0.5, 0.3418], ["Pd", "4i", 0, 0.5, 0.1833], ["Bi", "1a", 0, 0, 0]]}}, "values": {"formation_energy_eV_per_atom": -0.051, "energy_above_hull_meV_per_atom": 56, "cohesive_energy_eV_per_atom": 4.09, "band_gap_eV": 0.0, "states_at_fermi_level_per_eV_per_atom": 0.88, "unenhanced_sommerfeld_coefficient_mJ_per_K2_per_mol_of_atoms": 2.08, "density_g_per_cm3": 11.71, "volume_Å3_per_atom": 15.17, "magnetic_order": "ferromagnetic", "kind_of_order_is_decided_in_this_method": false, "net_moment_μB_per_formula_unit": 3.97, "formation_energy_with_spin_orbit_eV_per_atom": -0.032, "band_gap_with_spin_orbit_eV": 0.0, "states_at_fermi_level_with_spin_orbit_per_eV_per_atom": 0.88, "dimensions_of_bonding": 3, "is_polar": false, "nearest_neighbours_Å": {"Ni–Pd": 2.68, "Pd–Pd": 2.7, "Pd–Bi": 2.8}, "neighbours": {"Ni": "12 Pd (4 at 2.68, 4 at 2.72 and 4 at 2.80 Å) [cuboctahedron]", "Pd1": "4 Bi at 2.80 Å and 8 Pd at 2.91 Å [cuboctahedron]", "Pd2": "4 Ni at 2.68 Å and 8 Pd (4 at 2.70 and 4 at 2.80 Å) [cuboctahedron]", "Pd3": "8 Pd at 2.70 Å and 4 Ni at 2.80 Å [cuboctahedron]", "Pd4": "8 Pd (2 at 2.70, 4 at 2.80 and 2 at 2.91 Å), 2 Ni at 2.72 Å and 2 Bi at 2.91 Å [cuboctahedron]", "Bi": "12 Pd (4 at 2.80 and 8 at 2.91 Å) [cuboctahedron]"}, "shortest_distances_of_other_pairs_Å": {"Ni–Ni": 3.63, "Bi–Bi": 3.96}, "lowest_mixture_of_other_formulas": [{"formula": "Pd5Bi", "space_group": "C2/m", "share_of_atoms": 0.5, "formation_energy_eV_per_atom": -0.195, "structure_is_from": "Alexandria"}, {"formula": "NiPd3", "space_group": "P4/mmm", "share_of_atoms": 0.444, "formation_energy_eV_per_atom": -0.023, "structure_is_by_analogy": true}, {"formula": "Ni", "share_of_atoms": 0.056}], "energy_above_that_mixture_meV_per_atom": 56}, "notes_on_the_results": {"notes": ["The formation energy is relative to ferromagnetic fcc Ni, fcc Pd (ferromagnetic in r²SCAN, unlike the real metal; the moments lower that metal by about 10 meV per Pd atom) and rhombohedral Bi.", "The magnetic order is undecided, since an order that lay near or below parallel spins in rougher runs has no final run on this structure.", "A distortion to a lower symmetry shifts atoms by up to 0.03 Å, which is averaged out in the structure that is given."]}, "run_times": {"relaxation_and_ground_state": ["The learned potential PET-OMat, first guess at the structure, which DFT may not use (12 atoms): 14 s on 4 vCPUs (AMD EPYC).", "Our DFT code, r²SCAN single point, 7 runs (12 atoms, spin-polarised): from 55 s (50 k-points) to 2.3 min (256 k-points, light settings) on 4 vCPUs (Intel Xeon), summing to 12 min.", "Our DFT code, r²SCAN single point, 9 runs (spin-polarised): from 19 s (24 atoms, 100 k-points, light settings) to 1.9 min (24 atoms, 324 k-points) on 16 vCPUs (Intel Xeon), summing to 7.9 min.", "Our DFT code, r²SCAN relaxation (12 atoms, 196 k-points, spin-polarised, 7 steps): 95 s on 16 vCPUs (Intel Xeon).", "Our DFT code, r²SCAN single point (12 atoms, 243 k-points, light settings): 21 s on 4 vCPUs (Intel Xeon).", "Our DFT code, r²SCAN single point, 10 runs (spin-polarised): from 14 s (12 atoms, 486 k-points) to 5.3 min (48 atoms, 126 k-points) on 16 vCPUs, summing to 20 min.", "Our DFT code, r²SCAN relaxation, 3 runs (spin-polarised): from 98 s (24 atoms, 112 k-points, 6 steps) to 6.8 min (48 atoms, 126 k-points, 4 steps) on 16 vCPUs (Intel Xeon), summing to 13 min.", "Our DFT code, r²SCAN single point with band energies (12 atoms, 486 k-points, bands at 213 k-points, spin-polarised): 87 s on 16 vCPUs (Intel Xeon).", "Our DFT code, r²SCAN single point with density of states (12 atoms, 128 k-points, 1,024-point k-mesh for the density of states, spin-polarised): 44 s on 16 vCPUs (Intel Xeon).", "Our DFT code, r²SCAN+SOC single point with density of states (12 atoms, 128 k-points, 1,024-point k-mesh for the density of states): 94 s on 16 vCPUs (Intel Xeon).", "Together these used 13 vCPU-hours."]}}